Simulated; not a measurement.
{"formula": "Y7Mg2Co2", "space_group": "Imm2", "property": "magnetic ground state among collinear orders", "method": {"name": "r²SCAN", "program": "dft", "known_error": "On metals of V to Ni other than oxides and halides in our tests, it told rightly whether a magnet has a net moment or is an antiferromagnet in 82 of 96, made strong magnets' net moments 14% too large on average, and gave moments to 13 of 22 that have no magnetic order. Its competing phases and elements may have used any of our builds. Put on one zero, their energies agreed within 0.13 meV per atom in nine of ten, but about one magnetic run in fifty ended in another state."}, "notes": ["The moments are spins alone, and a site's is that within a sphere whose radius is about 0.4 of its atom's shortest bond.", "A label such as Y1 counts that element's sites, in the structure's order.", "r²SCAN puts the magnetic metals Cr, Fe and Co too low in energy beside many of their compounds, so one that has been made can seem unstable, most of all where that element is among its competing phases.", "Plain r²SCAN's moments in the antiferromagnetic metals that we tested were about right where the measured ones are large, but 1 to 2 μB too high where those are about 2 μB or less. Plain r²SCAN also gives moments, small or large, to many metals that have no magnetic order."], "caution": "Some of these results are doubtful; see the notes after them.", "values": {"magnetic_order": "antiferromagnetic", "kind_of_order_is_decided_in_this_method": true, "net_moment_μB_per_formula_unit": 0.0, "site_moments_μB": {"Y1": [0.05, -0.05], "Y2": [0.12, -0.12], "Y3": [0.1, -0.1], "Y4": [0.13, -0.13, 0.04, -0.04], "Co": [1.16, -1.16, 1.13, -1.13]}, "list_of_orders": [{"order": "the ground state's order (spins opposed in none of the Co–Co pairs at 3.58 Å, half at 5.22 Å and none at 8.25 Å)", "energy_meV_per_magnetic_atom": -34}, {"order": "spins opposed in none of the Co–Co pairs at 3.58 Å, none at 5.22 Å and all at 8.25 Å", "energy_meV_per_magnetic_atom": -27}, {"order": "spins opposed in none of the Co–Co pairs at 3.58 Å, half at 5.22 Å and all at 8.25 Å", "energy_meV_per_magnetic_atom": -26}, {"order": "spins opposed in none of the Co–Co pairs at 3.58 Å, all at 5.22 Å and all at 8.25 Å", "energy_meV_per_magnetic_atom": -25}, {"order": "parallel spins on Co", "energy_meV_per_magnetic_atom": 0}, {"order": "spins opposed in all of the Co–Co pairs at 3.58 Å, half at 5.22 Å and all at 8.25 Å (0.7 μB on Co)", "energy_meV_per_magnetic_atom": 69}]}, "structure": {"cell": {"a": 3.578, "b": 17.261, "c": 9.778}, "sites": [["Y", "2a", 0, 0, 0], ["Y", "4d", 0, 0.1446, 0.4398], ["Y", "4d", 0, 0.3162, 0.6245], ["Y", "4d", 0, 0.3511, 0.2732], ["Mg", "2a", 0, 0, 0.6495], ["Mg", "2b", 0, 0.5, 0.786], ["Co", "4d", 0, 0.239, 0.9143]], "relaxed_in": "r²SCAN", "starting_structure": "a calculated one from the Alexandria database"}, "ground_state": {"method": "r²SCAN", "program": "dft", "energy_above_hull_meV_per_atom": 81}, "notes_on_the_results": {"notes": ["By their coarse meshes of k-points, the list's energies can be several meV off.", "Spins are parallel out to 3.58 Å, and opposed in half of the Co–Co pairs at 5.22 Å and in none at 7.16 Å. The spins form (011) layers 4.1 to 4.4 Å apart, two up and two down.", "This is the lowest state found from 11 collinear starts. The list's distances and energies, per Co, are from rougher runs with fewer k-points, on the structure relaxed from parallel spins. With the full k-points, and relaxed only where that promised a gain, this state lies 33 meV per Co below the state whose large Co spins are parallel. Relaxing this order promised next to no gain, so its structure is the one to which the parallel start relaxed. The list leaves out further states, from +0.4 up."]}}